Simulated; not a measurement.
{"formula": "Y8RuGa2", "space_group": "C2/m", "property": "plasma frequency and Fermi velocity", "method": {"name": "r²SCAN", "program": "The DFT code and BoltzTraP2 26.3.1", "known_error": "In our tests on 28 metals, its plasma frequencies missed the measured ones by 13% in the median and were mostly too high, most of all in the magnets Fe and FeSn, at 1.7 and 2.6 times the measured."}, "notes": ["BoltzTraP2 interpolated the bands from 557 irreducible k-points. The sums over the Fermi surface are at 300 K, without spin–orbit coupling. The plasma frequency is Drude's, unscreened. All electrons are taken to have one mean free path λ, which isn't calculated. Correlations that make electrons heavier are left out.", "These are the figures of the magnetic order that is given, and can change much with that order."], "caution": "The crystal's structure or ground state is in some doubt; see the notes after the results.", "values": {"plasma_frequency_eV": 1.8, "rms_fermi_velocity_1e5_m_per_s": 2.29, "resistivity_times_mean_free_path_1e-16_ohm_m2": 37.4, "lowest_plasma_frequency_eV": 1.62, "highest_plasma_frequency_eV": 2.0, "resistivity_times_mean_free_path_along_best_axis_1e-16_ohm_m2": 31.6, "resistivity_times_mean_free_path_along_worst_axis_1e-16_ohm_m2": 42.5, "spin_polarisation_of_current_percent": 1}, "structure": {"cell": {"a": 18.289, "b": 4.985, "c": 6.653, "beta": 104.05}, "sites": [["Y", "4i", 0.0879, 0, 0.4467], ["Y", "4i", 0.1542, 0, 0.9728], ["Y", "4i", 0.2928, 0, 0.6813], ["Y", "4i", 0.4748, 0, 0.2106], ["Ru", "2a", 0, 0, 0], ["Ga", "4i", 0.3135, 0, 0.256]], "relaxed_in": "r²SCAN", "starting_structure": "a calculated one from the Alexandria database"}, "ground_state": {"method": "r²SCAN", "program": "dft", "energy_above_hull_meV_per_atom": 76, "magnetic_order": "ferromagnetic", "kind_of_order_is_decided_in_this_method": false}, "notes_on_the_results": {"notes": ["The plasma frequency is 2.00 eV at 8° from the normal to the bc plane, 1.75 along b and 1.62 at 8° from c, with a root mean square of 1.80.", "The resistivity times λ is 31.6 × 10⁻¹⁶ Ω m² at 16° from the normal to the bc plane, 39.8 along b and 42.5 at 16° from c, with a harmonic mean of 37.4.", "The mean plasma frequency is 1.28 eV for the majority spin and 1.26 eV for the minority spin, which add in squares. In these sums the two spins have 0.37 and 0.27 states per eV and atom, with root-mean-square velocities of 2.14 and 2.48 × 10⁵ m/s. With one relaxation time, the current's spin polarisation is 1%, in favour of the majority spin.", "The remaining notes are on the crystal's structure and ground state.", "The magnetic order is undecided, since the lowest states are too close to rank with confidence. DFT often gives a metal weak moments that the real one lacks, so this one's may not be real."]}, "run_times": {"this_property": ["r²SCAN single point with band energies, 5 runs (11 atoms, 320 k-points, spin-polarised): from 45 s (bands at 80 k-points) to 2.8 min (bands at 320 k-points) on 16 vCPUs (AMD EPYC), summing to 7.2 min.", "BoltzTraP2, band interpolation and Boltzmann transport, 3 runs (11 atoms, 13 bands): from 4 s (80 irreducible k-points) to 6 s (557 irreducible k-points) on 4 vCPUs (AMD EPYC), summing to 14 s.", "Together these used 1.9 vCPU-hours."]}}